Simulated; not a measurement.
{"formula": "FeRh6Ir", "space_group": "P4/mmm", "property": "Bader charges", "method": {"name": "r²SCAN, with Bader's analysis of the density", "program": "our DFT code", "known_error": "In our tests on over 100 crystals, our DFT code's and VASP's mean charges of an element differed by 0.01 e in the median, and by about 0.3 e at most, in perchlorates, where our DFT code's match a calculation with all the electrons."}, "notes": ["A Bader charge is not an oxidation state: in a salt it's usually smaller, and in an alloy it also counts how the atoms share the space.", "Our own script averages the atoms' charges, and gives any maximum of the density on a bond between two like atoms of a non-metal or metalloid to those atoms.", "Electrons between the atoms, as in an electride, count as an atom's unless the density has a maximum there.", "The values leave out spin–orbit coupling.", "The remaining notes are on the crystal's structure and ground state.", "r²SCAN puts the magnetic metals Cr, Fe and Co too low in energy beside many of their compounds, so one that has been made can seem unstable, most of all where that element is among its competing phases.", "A non-collinear magnetic order, of which none was calculated, may be lower.", "r²SCAN can give a metal moments that are too large, or that the real one lacks, and can choose the wrong order."], "values": {"mean_charges_e": {"Fe": 0.76, "Rh": -0.1, "Ir": -0.14}, "mean_basin_volumes_Å3": {"Fe": 10.0, "Rh": 14.0, "Ir": 15.1}}, "structure": {"cell": {"a": 5.36, "c": 3.8}, "sites": [["Fe", "1a", 0, 0, 0], ["Rh", "2f", 0, 0.5, 0], ["Rh", "4k", 0.2497, 0.2497, 0.5], ["Ir", "1c", 0.5, 0.5, 0]], "relaxed_in": "r²SCAN", "starting_structure": "a calculated one from the Alexandria database"}, "ground_state": {"method": "r²SCAN", "program": "our DFT code", "energy_above_hull_meV_per_atom": 23, "magnetic_order": "antiferromagnetic"}, "notes_on_the_results": {"notes": ["The remaining notes are on the crystal's structure and ground state.", "The crystal lies 23 meV per atom above another structure of this formula, one built by analogy with a form of ScRh₆Ir, in space group Fm-3m."]}, "run_times": {"this_property": ["Our DFT code, r²SCAN single point with Bader charges (16 atoms, 8×8×8 k-mesh, spin-polarised): 22 s on 16 vCPUs (AMD EPYC)."]}}